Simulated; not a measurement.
{"fragment": "CH3CH(OH)CH2NCH2", "formula": "C4H9NO", "face": "δ-Ni₂Si(100)", "about": "Part of a network of reactions for the thermal atomic layer deposition of Ni2Si on itself. The slab was cut from the crystal at rev-vdW-DF2's lattice (a = 5.016, b = 3.715, c = 7.040 Å), and is 6.9 Å thick, with its lowest 44% of atoms held and Ni outermost. In rev-vdW-DF2 it had the lowest surface energy, by only 1 to 3%, of 57 endings of 9 low-index faces that aren't polar, each in its smallest cell, at chemical potentials midway between those of the film's equilibria with its two neighbouring solids. In rev-vdW-DF2's tests of this slab with Cl, CO and an adatom, a finer k-mesh than the energies' moved an energy of adsorption by up to 0.007 eV (0.5%), a wider cell (where the site was the same) by 0.009 eV (0.7%), and more held layers by 0.07 eV (5.0%), where the percentages are of those energies' mean size. The film is taken to be this form of the crystal, though it may grow in another, or be amorphous.", "method": "Plane-wave PAW DFT. rev-vdW-DF2 made the structures and vibrations, from starts that learned potentials proposed, and r²SCAN+rVV10, optB88-vdW and RPBE are single points on those structures. optB88-vdW is close kin to rev-vdW-DF2, so their agreement shows little, and RPBE has no dispersion, so it binds large fragments too weakly. A star marks what is adsorbed. Each fragment is alone in its cell on a clean face, where a film that grows is crowded and rough. Energies are electronic, with no zero-point energy unless they say so. The slab is Ni48Si24, with its lowest 32 atoms held, in a cell of 1.05 nm² by 25 Å, with a dipole correction. Its k-mesh is 2×2 shifted for structures and 3×3 for energies, which are extrapolated from a Gaussian smearing of 0.2 eV. Each energy had a search for lower electronic states. rev-vdW-DF2's also tested for a magnet, and the other methods have spin only where it found one. Free molecules and solids were relaxed in rev-vdW-DF2 too, in cells and meshes of their own, and each method has one cutoff for them and the slab. Atoms count as bonded within 1.22 times the sum of their covalent radii plus 0.1 Å, and hollows of different stacking aren't told apart. Wavenumbers are with the slab held still, so by the reduced mass the stretch of a bond to one of its atoms is too low, by up to about half where that atom is much the lighter.", "search": "The learned potential PET-MAD relaxed 112 starts, which were made by docking it at random sites. It then tried 96 changes to the lowest. Another learned potential relaxed 144 more starts. DFT relaxed 5 of the proposed structures.", "known_errors": ["Against 9 binding energies of H, O and small molecules on Ru, Rh and Ir, derived from measurements, the mean absolute error was 0.33 eV (29% of the mean size) in rev-vdW-DF2, 0.49 (43%) in r²SCAN+rVV10, 0.33 (29%) in optB88-vdW and 0.29 (25%) in RPBE. In rev-vdW-DF2, all of them were too strong. RPBE's error is mostly that of NH₃ and two alkanes, which it binds too weakly or not at all. In rev-vdW-DF2, 7 differences between them of over 0.2 eV (0.61 on average) were 25% off, and 100% had the right sign. So rev-vdW-DF2 missed our pass mark (0.2 eV and 25%, with differences under 50% off and 85% right in sign). Trends between faces are barely tested. No measured case had a halogen, a precursor or a large ligand, or was on Mo or a compound.", "A random 75 early fragments were searched again, about three times as hard and from another seed. In rev-vdW-DF2 that found a state over 0.1 eV lower (3% of a mean formation energy) in 6 of them, by at most 0.8 eV. The larger ones among them had had about 50 to 65 starts on PET-MAD, where later ones have 112."], "adsorption_energy_eV": {"reaction": "CH3CH(OH)CH2NCH2(g) → CH3CH(OH)CH2NCH2*", "rev-vdW-DF2": -1.89, "r²SCAN+rVV10": -2.18, "optB88-vdW": -1.92, "RPBE": -0.75, "range": "1.43 eV, 85% of their mean size (0.29 eV without RPBE)", "signs": "agree"}, "formation_energy_eV": {"reaction": "4 CH4(g) + NH3(g) + H2O(g) → CH3CH(OH)CH2NCH2* + 6 H2(g)", "rev-vdW-DF2": 3.11, "r²SCAN+rVV10": 3.43, "optB88-vdW": 3.01, "RPBE": 5.0, "range": "1.99 eV, 55% of their mean size (0.42 eV without RPBE)", "signs": "agree"}, "desorption": {"about": "Whole, by detailed balance with an ideal gas, assuming that every collision sticks with no barrier, on 15 sites a nm². It may react sooner. The adsorbate's atoms vibrate harmonically on a rigid slab, with imaginary modes and those under 50 cm⁻¹ raised to that, which understates the entropy of what is loosely bound.", "°C": [200, 300, 400], "rev-vdW-DF2_zero_point_change_on_adsorbing_eV": 0.05, "free_energy_of_adsorption_at_10_Pa_eV": {"rev-vdW-DF2": [-0.48, -0.2, 0.08], "r²SCAN+rVV10": [-0.77, -0.49, -0.21], "optB88-vdW": [-0.51, -0.23, 0.05], "RPBE": [0.67, 0.95, 1.22]}, "log10_rate_constant_per_s": {"rev-vdW-DF2": [-1.1, 2.2, 4.5], "r²SCAN+rVV10": [-4.2, -0.4, 2.3], "optB88-vdW": [-1.5, 1.9, 4.2], "RPBE": [11.0, 12.2, 13.0], "range": [15.2, 12.6, 10.7], "range_without_RPBE": [3.1, 2.6, 2.2]}}, "in_rev-vdW-DF2": {"bonded": "N to 1 Ni; O to 1 Ni", "bonds_to_the_slab_Å": {"N4–Ni(s)": [1.93], "O14–Ni(s)": [2.1]}, "own_bonds_Å": {"C1–N4": 1.29, "N4–C5": 1.48, "C5–C8": 1.53, "C8–C10": 1.51, "C8–O14": 1.45}, "bader_charge_e": 0.0, "bader_charges_e": {"C1": 0.62, "N4": -1.12, "C5": 0.3, "C8": 0.47, "C10": 0.02, "O14": -1.06}, "work_function_eV": {"clean": 4.95, "with_it": 3.5}, "d_band_centre_of_the_bonded_atoms_when_clean_eV": -1.34, "largest_move_of_a_slab_atom_Å": 0.23, "wavenumbers_cm-1": "41 59 66 99 154 198 220 240 255 337 346 454 472 536 546 656 805 884 910 944 950 1037 1081 1116 1172 1231 1244 1282 1324 1350 1373 1415 1423 1432 1444 1581 2898 2919 2937 2972 2986 3009 3031 3096 3457", "poses_and_their_eV_above_it_on_the_structures_mesh": [["N to 1 Ni; O to 1 Ni", 0.0], ["C to 1 Ni; N to 1 Ni and 1 Si; O to 1 Ni", 0.02], ["C to 1 Ni; N to 2 Ni; O to 1 Ni", 0.07], ["C to 1 Ni; N to 1 Ni; O to 1 Ni", 0.1]], "structure_Å": "C1 0.00 0.00 2.80; H2 0.23 0.19 3.86; H3 0.11 -1.01 2.40; N4 -0.36 0.95 2.01; C5 -0.53 2.29 2.60; H6 0.09 2.39 3.51; H7 -0.19 3.03 1.86; C8 -1.99 2.58 2.99; H9 -2.26 1.91 3.83; C10 -2.18 4.03 3.37; H11 -1.52 4.30 4.20; H12 -1.95 4.67 2.50; H13 -3.22 4.21 3.67; O14 -2.92 2.28 1.92; H15 -2.71 1.38 1.56; Ni(s) -0.49 0.77 0.09; Ni(s) -3.12 3.22 0.05"}, "run_times": ["a search for a fragment's poses with the learned potential PET-MAD (87 atoms): 651 s on 16 vCPUs (Intel Xeon).", "relaxations with a learned potential, and not DFT (87 atoms): 32 s on one shared H100.", "rev-vdW-DF2 relaxation of a slab, 6 runs (72 to 87 atoms): 23 to 457 s each on 16 vCPUs (AMD EPYC, Intel Xeon).", "rev-vdW-DF2 single point on a slab, with a search for lower electronic states, 3 runs (72 to 87 atoms): 17 to 259 s each on 16 vCPUs (AMD EPYC).", "r²SCAN+rVV10 single point on a slab, with a search for lower electronic states, 2 runs (72 to 87 atoms): 100 to 152 s each on 16 vCPUs (AMD EPYC).", "optB88-vdW single point on a slab, with a search for lower electronic states, 2 runs (72 to 87 atoms): 37 to 49 s each on 16 vCPUs (AMD EPYC).", "RPBE single point on a slab, with a search for lower electronic states, 2 runs (72 to 87 atoms): 30 to 44 s each on 16 vCPUs (AMD EPYC).", "rev-vdW-DF2 force constants of an adsorbate by finite differences in the DFT code, 3 runs (87 atoms): 471 to 1,522 s each on 16 vCPUs (AMD EPYC, Intel Xeon)."]}